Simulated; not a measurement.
{"formula": "RbCoVSe3", "space_group": "P2_1/m", "property": "effective masses", "method": {"name": "r²SCAN without spin–orbit coupling or phonons, as the bare bands' conductivity masses, averaged over each edge's carriers at 300 K", "program": "The DFT code and BoltzTraP2 26.3.1"}, "notes": ["A carrier's mass is the harmonic mean over directions.", "The distance to the next band is the least at one k-point, among the states within 0.1 eV of the edge.", "The moments are held in their order, which a real crystal may have lost at 300 K. Another order, even of nearly the same energy, can halve or double a heavy mass.", "Values are capped at 50 mₑ. A heavier mass is only rough, and the interpolation's noise can make it far too light.", "The remaining notes are on the crystal's structure and ground state.", "r²SCAN's large moments can open a gap in a chalcogenide or pnictide of Fe, Co or Ni that is really a metal, as FeSe is, though a real gap may also be over twice as wide.", "r²SCAN can choose the wrong magnetic order, or give one to a crystal that really has none."], "caution": "Some of these results are doubtful; see the notes after them.", "structure": {"cell": {"a": 8.806, "b": 3.786, "c": 9.985, "beta": 117.73}, "sites": [["Rb", "2e", 0.0104, 0.25, 0.2507], ["Co", "2e", 0.5348, 0.25, 0.6126], ["V", "2e", 0.4716, 0.25, 0.1603], ["Se", "2e", 0.3455, 0.25, 0.8663], ["Se", "2e", 0.6614, 0.25, 0.4434], ["Se", "2e", 0.7399, 0.25, 0.8647]], "relaxed_in": "r²SCAN", "starting_structure": "a calculated one from the Alexandria database"}, "values": {"electron_mass_mₑ": 15, "electron_masses_by_direction_mₑ": {"along b": 5.6, "at 5° from c": "over 50", "at 5° from the normal to the bc plane": "over 50"}, "electron_density_of_states_mass_mₑ": 14, "effective_density_of_conduction_states_at_300_K_per_cm3": 1.3e+21, "distance_to_the_next_conduction_band_of_its_spin_eV": 0.0, "hole_mass_mₑ": 2.6, "hole_masses_by_direction_mₑ": {"along b": 1.2, "along a": 2.9, "normal to the ab plane": "over 50"}, "hole_density_of_states_mass_mₑ": 3.8, "effective_density_of_valence_states_at_300_K_per_cm3": 1.9e+20, "distance_to_the_next_valence_band_of_its_spin_eV": 0.16}, "ground_state": {"method": "r²SCAN", "program": "dft", "energy_above_hull_meV_per_atom": 17, "magnetic_order": "antiferromagnetic"}, "notes_on_the_results": {"notes": ["Electrons: 5.62 mₑ along b, 73 at 5° from c and 130 at 5° from the normal to the bc plane, with a harmonic mean of 15.1. Their density-of-states mass, with all bands and valleys, is 13.8 mₑ. At the edge's own wavevector, the next band of its spin lies 0.09 eV higher. Among the states within 0.1 eV of the edge, that vertical distance falls to zero.", "Holes: 1.23 mₑ along b, 2.91 along a and 98 normal to the ab plane, with a harmonic mean of 2.57. Their density-of-states mass, with all bands and valleys, is 3.80 mₑ. At the edge's own wavevector, the next band of its spin lies 0.33 eV lower. Among the states within 0.1 eV of the edge, that vertical distance falls to about 0.16 eV.", "The gap of these bands, 0.32 eV, is well under HSE06's, 1.09, but HSE06 can overstate the gaps of such compounds, so either may be the nearer.", "The real crystal may be a metal, without these band edges.", "The magnetic cell is twice as large as the crystal's primitive cell. That folds the bands, so the next band can be the same one, brought from another wavevector."], "on_the_method": {"known_error": "We have no test on magnets or on bands as narrow as its electrons', whose masses depend strongly on the functional, and whose real carriers often hop as small polarons."}}, "run_times": {"this_property": ["r²SCAN single point with band energies, 6 runs (24 atoms, 80 k-points, spin-polarised): from 30 s (bands at 1 k-point) to 4.2 min (bands at 320 k-points) on 16 vCPUs (Intel Xeon), summing to 15 min.", "BoltzTraP2, band interpolation and Boltzmann transport (24 atoms, 24 bands, 472 irreducible k-points): 6 s on 4 vCPUs (AMD EPYC).", "Together these used 4.1 vCPU-hours."]}}